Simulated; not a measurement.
{"formula": "KCuCdF6", "space_group": "Imma", "property": "magnetic ground state among collinear orders", "method": {"name": "r²SCAN", "program": "dft", "known_error": "On insulators without a U in our tests, it told rightly whether a magnet has a net moment or is an antiferromagnet in 124 of 135, missed measured ordered moments by 0.4 μB on average, and gave an order to 9 of 22 that really have none. Its competing phases and elements may have used any of our builds. Put on one zero, their energies agreed within 0.13 meV per atom in nine of ten, but about one magnetic run in fifty ended in another state."}, "notes": ["The moments are spins alone, and a site's is that within a sphere whose radius is about 0.4 of its atom's shortest bond.", "A label such as F3 counts that element's sites, in the structure's order."], "caution": "Some of these results are doubtful; see the notes after them.", "structure": {"cell": {"a": 7.309, "b": 7.171, "c": 9.865}, "sites": [["K", "4e", 0, 0.25, 0.6559], ["Cu", "4a", 0, 0, 0], ["Cd", "4c", 0.25, 0.25, 0.25], ["F", "4e", 0, 0.25, 0.0555], ["F", "4e", 0, 0.25, 0.3656], ["F", "16j", 0.1804, 0.0307, 0.8672]], "relaxed_in": "r²SCAN", "starting_structure": "a calculated one from the Alexandria database"}, "values": {"magnetic_order": "antiferromagnetic", "kind_of_order_is_decided_in_this_method": true, "net_moment_μB_per_formula_unit": 0.0, "site_moments_μB": {"Cu": [1.17, -1.17], "F3": [0.13, -0.13]}, "list_of_orders": [{"order": "the ground state's order (spins opposed in all of the Cu–Cu pairs at 3.56 Å, all at 6.14 Å and none at 7.30 Å)", "energy_meV_per_magnetic_atom": -71}, {"order": "spins opposed in all of the Cu–Cu pairs at 3.56 Å, half at 6.14 Å and all at 7.30 Å", "energy_meV_per_magnetic_atom": -66}, {"order": "spins opposed in all of the Cu–Cu pairs at 3.56 Å, none at 6.14 Å and none at 7.30 Å", "energy_meV_per_magnetic_atom": -62}, {"order": "spins opposed in half of the Cu–Cu pairs at 3.56 Å, half at 6.14 Å and all at 7.30 Å", "energy_meV_per_magnetic_atom": -37}, {"order": "parallel spins", "energy_meV_per_magnetic_atom": 0}]}, "ground_state": {"method": "r²SCAN", "program": "dft", "energy_above_hull_meV_per_atom": 14}, "notes_on_the_results": {"notes": ["By their coarse meshes of k-points, the list's energies can be several meV off.", "Spins are opposed in all of the Cu–Cu pairs at 3.59 Å. The spins form alternating (011) layers, 2.9 Å apart. The pairs that F bridges at over 140° are Cu–F–Cu at 3.59 Å (146°), all opposed.", "This is the lowest state found from ten collinear starts. The list's distances and energies, per Cu, are from rougher runs with fewer k-points, on the structure relaxed from parallel spins. With the two compared states relaxed and with the full k-points, this state lies 83 meV per Cu below parallel spins. The list leaves out further states, from −37 up.", "Without a U, the gap in r²SCAN of a compound with moments on an open d shell can be several times too narrow."]}}